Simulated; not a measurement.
{"formula": "K2AgMnBr5", "space_group": "Cmc2_1", "property": "relaxed structure and formation energy", "method": {"name": "r²SCAN+U+rVV10 (U = 1.7 eV on Mn)", "program": "dft", "known_error": "On oxides and halides with a U in our tests, it missed measured formation enthalpies by 0.03 eV per atom and volumes by 2% on average. Its competing phases and elements may have used any of our builds. Put on one zero, their energies agreed within 0.13 meV per atom in nine of ten, but about one magnetic run in fifty ended in another state."}, "notes": ["A learned potential took the relaxation's first steps, and DFT finished it. No distortion of lower symmetry was looked for, except any that an order of spins or orbitals brings, so the crystal may be unstable against one.", "The hull is built from a list of measured and predicted phases of these elements, in the same method. Most of those were relaxed by a learned potential and then loosely by DFT, which in a few left the potential's cell as it was.", "The energies of the metals with a U, and of O₂, F₂ and Cl₂, each have a shift that is fitted to measured formation enthalpies.", "A label such as K1 counts that element's sites, in the structure's order.", "The formation energy is relative to bcc K, fcc Ag, Mn's fitted energy and solid Br₂.", "Our list of phases has no other structure of this formula, so none was compared.", "Its gap is called direct or indirect in the zone of the magnetic cell, which is twice as large as the crystal's primitive cell and folds its bands.", "In our tests on five chlorides and bromides, the gap in r²SCAN with a U was up to 1.5 eV too narrow.", "r²SCAN+U+rVV10 can choose the wrong magnetic order, or give one to a crystal that really has none."], "caution": "Some of these results are doubtful; see the notes after them.", "structure": {"cell": {"a": 4.338, "b": 19.233, "c": 12.499}, "sites": [["K", "4a", 0, 0.1076, 0], ["K", "4a", 0, 0.1288, 0.3737], ["Ag", "4a", 0, 0.2277, 0.7018], ["Mn", "4a", 0, 0.4072, 0.1589], ["Br", "4a", 0, 0.0373, 0.7351], ["Br", "4a", 0, 0.3144, 0.3317], ["Br", "4a", 0, 0.2939, 0.0436], ["Br", "4a", 0, 0.3645, 0.6877], ["Br", "4a", 0, 0.4794, 0.983]], "relaxed_in": "r²SCAN+U+rVV10 (U = 1.7 eV on Mn)", "before_relaxation": {"source": "a calculated one from the Alexandria database", "space_group": "Cmc2_1", "cell": {"a": 4.311, "b": 20.044, "c": 13.475}, "sites": [["K", "4a", 0, 0.1239, 0], ["K", "4a", 0, 0.1307, 0.3661], ["Ag", "4a", 0, 0.2262, 0.7221], ["Mn", "4a", 0, 0.4301, 0.1206], ["Br", "4a", 0, 0.0413, 0.7141], ["Br", "4a", 0, 0.3003, 0.3453], ["Br", "4a", 0, 0.3123, 0.0612], ["Br", "4a", 0, 0.3588, 0.6837], ["Br", "4a", 0, 0.4922, 0.96]]}}, "values": {"formation_energy_eV_per_atom": -1.385, "energy_above_hull_meV_per_atom": 25, "band_gap_eV": 3.25, "gap_is_direct": true, "least_direct_gap_eV": 3.25, "density_g_per_cm3": 4.08, "volume_Å3_per_atom": 28.97, "magnetic_order": "antiferromagnetic", "kind_of_order_is_decided_in_this_method": true, "net_moment_μB_per_formula_unit": 0.0, "dimensions_of_bonding": 3, "is_polar": true, "nearest_neighbours_Å": {"Mn–Br": 2.6, "Ag–Br": 2.64, "K–Br": 3.18}, "neighbours": {"K1": "9 Br at 3.24 to 4.05 Å", "K2": "8 Br at 3.18 to 3.63 Å", "Ag": "5 Br (1 at 2.64, 2 at 2.83 and 2 at 2.96 Å) [AgBr₅ square pyramid]", "Mn": "5 Br (3 at 2.60, 1 at 2.61 and 1 at 2.80 Å) [MnBr₅ trigonal bipyramid]", "Br1": "2 Mn at 2.60 Å (113° apart) and 3 K (1 at 3.58, 1 at 3.63 and 1 at 4.05 Å)", "Br2 and Br3": "1 Mn at 2.61 to 2.80 Å, 2 Ag at 2.83 to 2.96 Å and 3 K at 3.37 to 3.63 Å", "Br4": "1 Ag at 2.64 Å and 4 K (2 at 3.18 and 2 at 3.24 Å)", "Br5": "1 Mn at 2.60 Å and 4 K (2 at 3.29 and 2 at 3.30 Å)"}, "shortest_distances_of_other_pairs_Å": {"Ag–Mn": 3.42}, "lowest_mixture_of_other_formulas": [{"formula": "K4MnBr6", "space_group": "R-3c", "share_of_atoms": 0.407, "formation_energy_eV_per_atom": -1.795, "structure_is_from": "the Materials Project"}, {"formula": "KMnBr3", "space_group": "Pnma", "share_of_atoms": 0.37, "formation_energy_eV_per_atom": -1.572, "structure_is_from": "the Materials Project"}, {"formula": "AgBr", "space_group": "Fm-3m", "share_of_atoms": 0.222, "formation_energy_eV_per_atom": -0.436, "structure_is_from": "the Materials Project"}], "energy_above_that_mixture_meV_per_atom": 25}, "notes_on_the_results": {"notes": ["The crystal's relaxation moved far from the starting structure.", "Through its 5 Br, Ag shares edges with 2 Ag and 2 Mn. Through its 5 Br, Mn shares edges with 2 Ag, and corners with 2 Mn (Mn–Br–Mn 113°). That count leaves out K.", "Occupations of the d shells' natural orbitals, out of 1 for each spin, with U = 1.7 eV on Mn: Mn, majority 1.00 × 4, 0.99 and minority 0.11, 0.06, 0.05, 0.03 × 2."]}, "run_times": {"relaxation_and_ground_state": ["The learned potential PET-OMat, first guess at the structure, which DFT may not use (18 atoms): 14 s on 4 vCPUs (AMD EPYC).", "r²SCAN+U+rVV10 single point, 6 runs (18 atoms, spin-polarised): from 35 s (10 k-points, light settings) to 77 s (20 k-points) on 4 vCPUs (Intel Xeon), summing to 5.3 min.", "r²SCAN+U+rVV10 single point, 14 runs (spin-polarised): from 7 s (36 atoms, 5 k-points, light settings) to 2.1 min (36 atoms, 40 k-points) on 16 vCPUs, summing to 7.2 min.", "r²SCAN+U+rVV10 relaxation, 2 runs (18 atoms, 20 k-points, spin-polarised): 8 s (2 steps) and 46 s (9 steps) on 16 vCPUs.", "r²SCAN+U+rVV10 single point with band energies, 2 runs (36 atoms, 40 k-points, spin-polarised): 61 s (bands at 22 k-points) and 4.9 min (bands at 55 k-points) on 16 vCPUs.", "Together these used 4.1 vCPU-hours."]}}